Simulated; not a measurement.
{"formula": "HfPdSi", "space_group": "P2_1/m", "property": "Bader charges", "method": {"name": "r²SCAN, with Bader's analysis of the density", "program": "our DFT code", "known_error": "In our tests on over 100 crystals, our DFT code's and VASP's mean charges of an element differed by 0.01 e in the median, and by about 0.3 e at most, in perchlorates, where our DFT code's match a calculation with all the electrons."}, "notes": ["Sites are numbered by element in the order of the structure's list, and are given only where an element's atoms differ by 0.05 e or more.", "A Bader charge is not an oxidation state: in a salt it's usually smaller, and in an alloy it also counts how the atoms share the space.", "Our own script averages the atoms' charges, and gives any maximum of the density on a bond between two like atoms of a non-metal or metalloid to those atoms.", "Electrons between the atoms, as in an electride, count as an atom's unless the density has a maximum there.", "The values leave out spin–orbit coupling."], "structure": {"cell": {"a": 6.573, "b": 3.899, "c": 11.268, "beta": 90.03}, "sites": [["Hf", "2e", 0.0232, 0.25, 0.2083], ["Hf", "2e", 0.5284, 0.25, 0.1208], ["Hf", "2e", 0.6552, 0.25, 0.4214], ["Pd", "2e", 0.0072, 0.25, 0.5912], ["Pd", "2e", 0.1447, 0.25, 0.9587], ["Pd", "2e", 0.6326, 0.25, 0.7056], ["Si", "2e", 0.2424, 0.25, 0.415], ["Si", "2e", 0.2678, 0.25, 0.7498], ["Si", "2e", 0.7572, 0.25, 0.916]], "relaxed_in": "r²SCAN", "starting_structure": "a calculated one from the Alexandria database"}, "values": {"mean_charges_e": {"Hf": 1.66, "Pd": -0.97, "Si": -0.68}, "charges_of_unlike_sites_e": {"Pd1": -0.89, "Pd2": -1.0, "Pd3": -1.03, "Si1": -0.5, "Si2": -0.81, "Si3": -0.73}, "mean_basin_volumes_Å3": {"Hf": 13.6, "Pd": 18.1, "Si": 16.4}}, "ground_state": {"method": "r²SCAN", "program": "our DFT code", "energy_above_hull_meV_per_atom": 8, "magnetic_order": "none"}, "notes_on_the_results": {"notes": ["The remaining notes are on the crystal's structure and ground state.", "The crystal lies 8 meV per atom above another structure of this formula, a measured one (COD 1522279) in space group Pnma."]}, "run_times": {"this_property": ["Our DFT code, r²SCAN single point with Bader charges (18 atoms, 324 k-points): 52 s on 16 vCPUs (Intel Xeon)."]}}